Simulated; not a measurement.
{"formula": "SrMgGa2Si", "space_group": "Imm2", "property": "orbital make-up of the electronic states", "method": {"name": "r²SCAN, with Löwdin's projections of the states", "program": "our DFT code", "known_error": "In our tests on 61 crystals, our DFT code and VASP agreed within 0.05 eV on a centre and 1 point on a share nine times in ten, but another choice of orbitals often changes a share by 10 to 60% of itself, and typically moves a centre by 0.1 eV, or by 0.3 for an early metal's d and 0.7 for a metal's p."}, "notes": ["Our DFT code projects the states on free atoms' orbitals, made orthogonal by Löwdin's method, and our own script averages over energy, so counts and shares are approximate.", "A shell's centre is the mean energy of the middle 80% of its filled states, over all its element's atoms, and its marks are the means around their 10% and 90% points. Its count includes its share of the bonds, so a formally empty shell has one too.", "Energies are from the Fermi level, and states are counted down to −17 eV. A shell may have gaps between its marks, so its centre is a mean and needn't be a level. Weight in a distant band can pull a mark far out, and the centre too.", "Densities of states are of both spins, and are converged to about 5%, except beside narrow peaks and in dips. Those at the Fermi level are averaged over about 0.1 eV, so beside a steep edge they take in its tail.", "The rest of the states lies in shells that aren't named, such as most elements' outer s, or in no orbital, as between the atoms. Most metals' empty p shells aren't projected on, so their neighbours' counts and shares take in part of that weight.", "The empty d shell of Sr is projected on for the shares, and not for the counts.", "The d shell of Sr is wide enough to take in part of the neighbours' states, so its weight at the Fermi level can be too high."], "structure": {"cell": {"a": 4.423, "b": 4.439, "c": 10.973}, "sites": [["Sr", "2a", 0, 0, 0], ["Mg", "2b", 0, 0.5, 0.2456], ["Ga", "2a", 0, 0, 0.3834], ["Ga", "2b", 0, 0.5, 0.749], ["Si", "2a", 0, 0, 0.6074]], "relaxed_in": "r²SCAN", "starting_structure": "a calculated one from the Alexandria database"}, "values": {"filled_shells": {"Ga 4s": {"electrons_per_atom": 1.2, "centre_eV": -7.0, "lower_mark_eV": -9.7, "upper_mark_eV": -2.7}, "Ga 4p": {"electrons_per_atom": 2.7, "centre_eV": -3.27, "lower_mark_eV": -7.9, "upper_mark_eV": -0.8}, "Si 3p": {"electrons_per_atom": 3.5, "centre_eV": -3.05, "lower_mark_eV": -6.4, "upper_mark_eV": -1.1}}, "states_at_the_fermi_level_per_eV_per_atom": 0.26, "mean_states_per_eV_per_atom_in_ranges_from_the_fermi_level": {"−1.5 to 0 eV": 0.28, "−0.3 to 0 eV": 0.25, "0 to 0.3 eV": 0.26, "0 to 1.5 eV": 0.36}, "shares_at_the_fermi_level_percent": {"Ga 4p": 38, "Sr 4d": 18, "Si 3p": 14, "Ga 4s": 11, "the rest": 19}, "states_at_the_fermi_level_per_eV_per_atom_of_its_element": {"Sr 4d": 0.23, "Ga 4s": 0.072, "Ga 4p": 0.25, "Si 3p": 0.18}}, "ground_state": {"method": "r²SCAN", "program": "our DFT code", "energy_above_hull_meV_per_atom": 62, "magnetic_order": "none"}, "notes_on_the_results": {"notes": ["Within 1.5 eV of the Fermi level the density of states, per eV and atom and averaged over about 0.1 eV, is highest (0.54) at +0.45 eV. Within 1.5 eV of the Fermi level it is lowest (0.21) at −0.40 eV."]}, "run_times": {"this_property": ["Our DFT code, r²SCAN single point with density of states, 2 runs (5 atoms, 9×9×9 k-mesh, 16×16×16 k-mesh for the density of states): 25 to 26 s each on 16 vCPUs (AMD EPYC).", "Of these, the runs added for the analysis of the shells (methods run: r²SCAN) used 6.7 vCPU-minutes.", "Of these, the runs added for the analysis of the Fermi level (methods run: r²SCAN) used 6.9 vCPU-minutes.", "A calculation may also rest on runs that weren't added for it."]}}